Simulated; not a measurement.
{"fragment": "HCN", "formula": "CHN", "face": "CoSi(100)", "about": "Part of a network of reactions for the thermal atomic layer deposition of CoSi on itself. The slab was cut from the crystal at rev-vdW-DF2's lattice (a = 4.419 Å), and is 7.5 Å thick, with its lowest 50% of atoms held and Co and Si outermost. In rev-vdW-DF2 it had the lowest surface energy, by only 1 to 3%, of 29 endings of 6 low-index faces that aren't polar, each in its smallest cell, at chemical potentials midway between those of the film's equilibria with its two neighbouring solids. In rev-vdW-DF2's tests of this slab with Cl, CO and an adatom, a finer k-mesh than the energies' moved an energy of adsorption by up to 0.008 eV (0.5%), a wider cell (where the site was the same) by 0.005 eV (0.3%), and more held layers by 0.01 eV (0.7%), where the percentages are of those energies' mean size. The clean slab has no moment in rev-vdW-DF2, but r²SCAN+rVV10 has a magnetic state that is 20 meV an atom lower, which isn't used.", "method": "Plane-wave PAW DFT. rev-vdW-DF2 made the structures and vibrations, from starts that learned potentials proposed, and r²SCAN+rVV10, optB88-vdW and RPBE are single points on those structures. optB88-vdW is close kin to rev-vdW-DF2, so their agreement shows little, and RPBE has no dispersion, so it binds large fragments too weakly. A star marks what is adsorbed. Each fragment is alone in its cell on a clean face, where a film that grows is crowded and rough. Energies are electronic, with no zero-point energy unless they say so. The slab is Co48Si48, with its lowest 48 atoms held, in a cell of 1.17 nm² by 25 Å, with a dipole correction. Its k-mesh is 2×2 shifted for structures and 3×3 for energies, which are extrapolated from a Gaussian smearing of 0.2 eV. Each energy had a search for lower electronic states. rev-vdW-DF2's also tested for a magnet, and the other methods have spin only where it found one. Free molecules and solids were relaxed in rev-vdW-DF2 too, in cells and meshes of their own, and each method has one cutoff for them and the slab. Atoms count as bonded within 1.22 times the sum of their covalent radii plus 0.1 Å, and hollows of different stacking aren't told apart. Wavenumbers are with the slab held still, so by the reduced mass the stretch of a bond to one of its atoms is too low, by up to about half where that atom is much the lighter.", "search": "The learned potential PET-MAD relaxed 40 starts, which were made by docking it at random sites. It then tried 16 changes to the lowest. Another learned potential relaxed 96 more starts. DFT relaxed 5 of the proposed structures.", "known_errors": ["Against 9 binding energies of H, O and small molecules on Ru, Rh and Ir, derived from measurements, the mean absolute error was 0.33 eV (29% of the mean size) in rev-vdW-DF2, 0.49 (43%) in r²SCAN+rVV10, 0.33 (29%) in optB88-vdW and 0.29 (25%) in RPBE. In rev-vdW-DF2, all of them were too strong. RPBE's error is mostly that of NH₃ and two alkanes, which it binds too weakly or not at all. In rev-vdW-DF2, 7 differences between them of over 0.2 eV (0.61 on average) were 25% off, and 100% had the right sign. So rev-vdW-DF2 missed our pass mark (0.2 eV and 25%, with differences under 50% off and 85% right in sign). Trends between faces are barely tested. No measured case had a halogen, a precursor or a large ligand, or was on Mo or a compound.", "A random 75 early fragments were searched again, about three times as hard and from another seed. In rev-vdW-DF2 that found a state over 0.1 eV lower (3% of a mean formation energy) in 6 of them, by at most 0.8 eV. The larger ones among them had had about 50 to 65 starts on PET-MAD, where later ones have 112."], "adsorption_energy_eV": {"reaction": "HCN(g) → HCN*", "rev-vdW-DF2": -1.27, "r²SCAN+rVV10": -1.48, "optB88-vdW": -1.21, "RPBE": -0.67, "range": "0.81 eV, 70% of their mean size (0.27 eV without RPBE)", "signs": "agree"}, "formation_energy_eV": {"reaction": "CH4(g) + NH3(g) → HCN* + 3 H2(g)", "rev-vdW-DF2": 1.94, "r²SCAN+rVV10": 2.1, "optB88-vdW": 1.89, "RPBE": 2.53, "range": "0.64 eV, 30% of their mean size (0.21 eV without RPBE)", "signs": "agree"}, "desorption": {"about": "Whole, by detailed balance with an ideal gas, assuming that every collision sticks with no barrier, on 15 sites a nm². It may react sooner. The adsorbate's atoms vibrate harmonically on a rigid slab, with imaginary modes and those under 50 cm⁻¹ raised to that, which understates the entropy of what is loosely bound.", "°C": [200, 300, 400], "rev-vdW-DF2_zero_point_change_on_adsorbing_eV": 0.06, "free_energy_of_adsorption_at_10_Pa_eV": {"rev-vdW-DF2": [-0.05, 0.19, 0.44], "r²SCAN+rVV10": [-0.27, -0.02, 0.22], "optB88-vdW": [0.01, 0.25, 0.5], "RPBE": [0.54, 0.79, 1.03]}, "log10_rate_constant_per_s": {"rev-vdW-DF2": [3.6, 5.8, 7.4], "r²SCAN+rVV10": [1.3, 4.0, 5.8], "optB88-vdW": [4.2, 6.4, 7.8], "RPBE": [10.0, 11.1, 11.9], "range": [8.7, 7.1, 6.1], "range_without_RPBE": [2.9, 2.4, 2.0]}}, "in_rev-vdW-DF2": {"bonded": "C to 1 Co; N to 1 Co and 1 Si", "bonds_to_the_slab_Å": {"C1–Co(s)": [1.87], "N3–Si(s)": [1.85], "N3–Co(s)": [2.06]}, "own_bonds_Å": {"C1–H2": 1.09, "C1–N3": 1.25}, "bader_charge_e": -0.74, "bader_charges_e": {"C1": 0.58, "H2": 0.13, "N3": -1.45}, "work_function_eV": {"clean": 4.79, "with_it": 4.44}, "d_band_centre_of_the_bonded_atoms_when_clean_eV": -1.05, "largest_move_of_a_slab_atom_Å": 0.12, "wavenumbers_cm-1": "121 239 271 363 481 734 966 1610 3061", "poses_and_their_eV_above_it_on_the_structures_mesh": [["C to 1 Co; N to 1 Co and 1 Si", 0.0], ["N to 1 Co", 0.03], ["C to 1 Co; N to 1 Co and 1 Si", 0.17], ["C to 2 Co and 1 Si; N to 1 Co and 1 Si", 0.33], ["C to 1 Co and 1 Si; N to 1 Si", 0.4]], "structure_Å": "C1 0.00 0.00 1.90; H2 -0.20 0.43 2.89; N3 0.43 -1.12 1.56; Co(s) -0.05 0.20 0.04; Si(s) 1.03 -2.03 0.06"}, "run_times": ["a search for a fragment's poses with the learned potential PET-MAD (99 atoms): 241 s on 16 vCPUs (AMD EPYC).", "relaxations with a learned potential, and not DFT (99 atoms): 8 s on one shared H100.", "rev-vdW-DF2 relaxation of a slab, 6 runs (96 to 99 atoms): 26 to 633 s each on 16 vCPUs (AMD EPYC).", "rev-vdW-DF2 single point on a slab, with a search for lower electronic states, 4 runs (96 to 99 atoms): 18 to 653 s each on 16 vCPUs (AMD EPYC).", "r²SCAN+rVV10 single point on a slab, with a search for lower electronic states, 2 runs (96 to 99 atoms): 173 to 241 s each on 16 vCPUs (AMD EPYC).", "optB88-vdW single point on a slab, with a search for lower electronic states, 2 runs (96 to 99 atoms): 42 to 72 s each on 16 vCPUs (AMD EPYC).", "RPBE single point on a slab, with a search for lower electronic states, 2 runs (96 to 99 atoms): 36 to 65 s each on 16 vCPUs (AMD EPYC).", "rev-vdW-DF2 force constants of an adsorbate by finite differences in the DFT code (99 atoms): 477 s on 16 vCPUs (AMD EPYC)."]}